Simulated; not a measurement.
{"formula": "IOCl", "space_group": "P2_1/c", "property": "spin–orbit splittings at the band edges", "method": {"name": "r²SCAN with spin–orbit coupling", "program": "dft", "known_error": "In our tests on 11 semiconductors with no atom heavier than tellurium, r²SCAN's split-off energies were typically 5% under the measured ones (in Carrier and Wei, arXiv:cond-mat/0403409), while its gaps are usually too narrow, and its spin splittings have had only one test against measurement (Sakano et al., arXiv:1205.3005)."}, "notes": ["The bands, and so the gap, were made self-consistent with spin–orbit coupling, with no atom moved.", "The crystal has an inversion, which with time reversal keeps every level twofold, so no band's spins are split.", "Coordinates of k are in the reciprocal axes of the conventional cell.", "The remaining notes are on the crystal's structure and ground state.", "The gap of a halide in r²SCAN+rVV10 is typically 25 to 35% too narrow, by our tests.", "With spin–orbit coupling a gap in r²SCAN+rVV10 is usually too narrow, so it needn't be nearer the real one than the gap without."], "structure": {"cell": {"a": 7.796, "b": 4.781, "c": 8.702, "beta": 116.99}, "sites": [["I", "4e", 0.1899, 0.0976, 0.3644], ["Cl", "4e", 0.3904, 0.7414, 0.5838], ["O", "4e", 0.0361, 0.1042, 0.6682]], "relaxed_in": "r²SCAN+rVV10", "starting_structure": "a calculated one from the Alexandria database"}, "values": {"r²SCAN_gap_without_the_coupling_eV": 1.72, "r²SCAN_gap_with_the_coupling_eV": 1.52, "valence_top_at": "zone-boundary point k = (0.5, 0.5, −0.5)", "conduction_bottom_at": "zone-boundary point k = (0.5, 0, 0)", "valence_spin_splitting_meV": 0, "valence_spin_splitting_coefficient_α_eV_Å": 0, "conduction_spin_splitting_meV": 0, "conduction_spin_splitting_coefficient_α_eV_Å": 0}, "ground_state": {"method": "r²SCAN+rVV10", "program": "dft", "energy_above_hull_meV_per_atom": 80, "magnetic_order": "none"}, "notes_on_the_results": {"notes": ["Without the coupling, neither edge is a threefold level that lies clear of the other bands, so no split-off energy is given."]}, "run_times": {"this_property": ["r²SCAN single point, 2 runs (12 atoms): 9 s (36 k-points) and 72 s (150 k-points) on 4 vCPUs (Intel Xeon).", "r²SCAN single point with band energies (12 atoms, 36 k-points, bands at 93 k-points): 10 s on 16 vCPUs (Intel Xeon).", "r²SCAN single point with band energies, 2 runs (12 atoms, 36 k-points): 31 s (bands at 15 k-points) and 42 s (bands at 38 k-points) on 4 vCPUs (Intel Xeon).", "r²SCAN+SOC single point with band energies (12 atoms, 36 k-points, with a search for the band edges over many further k-points): 18 s on 16 vCPUs (Intel Xeon).", "Together these used 18 vCPU-minutes."]}}